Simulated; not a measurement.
{"material": "amorphous In₇₇Ge₁₅Al₈ oxide", "family": "amorphous oxide semiconductors", "design": {"base": "In", "second": "Al", "second_percent": 8, "third": "Ge", "third_percent": 15, "fourth": null, "fourth_percent": 0}, "nominal_atomic_percent": {"Al": 3.11, "Ge": 5.83, "In": 29.9, "O": 61.17}, "method": "One cell of this glass, which learned potentials quenched from the melt and DFT then relaxed. One cell's values scatter about the glass's. Springs kept the hot anions from pairing. So fast a quench leaves more disorder than a real glass has, and the composition may really crystallise or unmix. VASP then calculated the cells in r²SCAN+rVV10 at one k-point, without spin. A cell counts as relaxed if no force is over 0.15 eV/Å. A learned potential proposes how the ions follow a strain or a field, and directions in which it slides are pinned. That can leave one cell's modulus a fifth too high. The moduli are Voigt's averages, an upper bound. Neighbours are counted within 1.32 times the cation's usual distance to its three nearest anions, and their means are over the cations. The mean bond length averages each kind of bond's median. The formation energy is from the elements' crystals and molecules, whose runs had their own cutoff and k-meshes, with no correction. The electrons' responses are plain r²SCAN's. ε∞ is from our DFT code, by perturbation theory on a 3×3×3 mesh, with the cells as VASP had relaxed them. The ions' part of κ is VASP's, with Born charges from a finite field at one k-point. The spectrum is VASP's, of independent electrons on a 3×3×3 mesh, with the empty bands raised by HSE06's shift. Tauc's line is fitted where α is 30,000 to 200,000 per cm, and no gap is given where it ends well below the cells' lowest transitions. The index is at 633 nm, from our DFT code's ε∞, with that spectrum's dispersion.", "check_against_measurements": {"summary": "Against measurements on dense films and bulk glasses of oxides and oxynitrides, this method's mean error, and its root-mean-square error in a change, were: density 1% low and 5% (45 cases); Young's modulus 18% low and 21% (29 cases); index 1% high and 3% (34 cases); dielectric constant κ 3% low and 37% (76 cases); Tauc gap 13% low and 23% (31 cases, and 1 with no value). Over amorphous materials of all sorts, they were 1% high and 2% for 50 bond lengths, and 1% high and 13% for 53 coordination numbers. No formation energy or thermal conductivity was compared. Those cases had ε∞ from VASP's finite field at one k-point, so the index and κ with our DFT code's ε∞ haven't been compared with measurements.", "properties": {"density": {"bar": "met", "least_change_taken_as_resolved": "12%"}, "Young's modulus": {"bar": "missed, with an error in a change of 21% (23% among films), against a bar of 11% and 64% for predicting no change", "least_change_taken_as_resolved": "26%"}, "refractive index": {"bar": "missed, with an error in a change of 4.1% among films, against a bar of 3.5% and 19% for predicting no change", "least_change_taken_as_resolved": "7%"}, "dielectric constant κ": {"bar": "missed, with an error in a change of 37% (45% among films), against a bar of 15% and 90% for predicting no change", "least_change_taken_as_resolved": "57%"}, "mean bond length": {"bar": "missed, with an error in a change of 2.7% among films, against a bar of 2% and 22% for predicting no change", "least_change_taken_as_resolved": "4%"}, "mean coordination number": {"bar": "missed, with an error in a change of 13% (15% among films), against a bar of 10% and 69% for predicting no change", "least_change_taken_as_resolved": "17%"}}}, "atoms_in_the_cell": {"Al": 3, "Ge": 6, "In": 31, "O": 63}, "density_g_per_cm3": 6.407, "youngs_modulus_gpa": 111.237, "mean_coordination": 5.55, "mean_bond_length_angstrom": 2.105, "formation_energy_ev_per_atom": -1.908, "static_dielectric_constant": 14.468, "refractive_index": 2.085, "bulk_modulus_gpa": 120.363, "shear_modulus_gpa": 41.322, "electronic_dielectric_constant": 4.15, "hse06_gap_between_levels_at_gamma_ev": 2.695, "failures": [], "structure_from_the_learned_potential": {"cubic_cell_side_angstrom": 10.983, "positions_angstrom": {"Al": [[7.572, 1.455, 2.07], [2.32, 2.621, 2.346], [10.222, 5.096, 5.202]], "Ge": [[3.77, 0.344, 6.695], [9.894, 6.99, 2.363], [6.59, 2.853, 8.783], [2.259, 4.21, 5.351], [3.915, 6.619, 0.162], [5.813, 8.408, 3.823]], "In": [[4.224, 0.176, 1.475], [4.966, 3.344, 0.605], [6.437, 7.284, 8.773], [3.729, 4.623, 8.192], [0.561, 2.705, 7.668], [7.229, 6.469, 0.904], [2.551, 10.089, 3.718], [8.288, 10.434, 7.7], [9.218, 4.677, 9.611], [6.79, 0.06, 10.452], [10.425, 3.783, 2.027], [7.614, 4.147, 3.399], [3.358, 7.832, 6.234], [1.405, 8.946, 0.313], [0.673, 10.338, 8.367], [0.138, 1.619, 4.38], [10.247, 1.125, 10.81], [4.007, 9.305, 9.339], [9.286, 8.631, 10.237], [2.929, 1.425, 9.447], [4.785, 5.617, 3.211], [4.638, 2.6, 4.332], [1.75, 6.418, 2.937], [8.736, 2.422, 6.376], [8.559, 7.652, 5.592], [1.409, 4.335, 10.594], [0.695, 6.892, 7.979], [6.63, 5.217, 6.361], [0.244, 8.778, 5.362], [6.638, 0.127, 4.592], [9.703, 9.992, 2.486]], "O": [[9.715, 10.605, 9.195], [7.621, 6.824, 7.177], [0.509, 1.931, 2.285], [6.175, 4.766, 1.687], [3.593, 4.974, 10.583], [3.626, 3.584, 6.233], [3.455, 9.934, 5.656], [0.212, 8.365, 9.512], [4.895, 2.84, 9.369], [5.54, 5.45, 8.103], [4.992, 1.11, 5.701], [1.87, 2.916, 4.199], [4.777, 8.24, 7.814], [9.575, 9.216, 6.582], [10.54, 6.684, 6.12], [7.815, 0.626, 6.16], [5.861, 4.467, 4.588], [8.246, 0.19, 3.194], [2.848, 7.682, 10.288], [8.413, 0.575, 0.661], [8.397, 5.526, 4.938], [2.235, 1.033, 7.216], [5.99, 1.463, 1.047], [3.575, 6.691, 1.874], [8.546, 2.922, 2.06], [1.515, 4.328, 1.684], [10.759, 10.201, 0.742], [10.817, 5.606, 3.535], [7.036, 8.991, 4.945], [8.267, 6.634, 10.022], [9.638, 3.341, 4.648], [8.952, 5.573, 1.857], [6.403, 7.182, 2.737], [0.694, 1.348, 9.316], [5.224, 9.978, 3.261], [2.177, 3.421, 8.857], [3.945, 3.574, 2.584], [10.423, 3.332, 10.895], [2.275, 10.34, 9.824], [0.169, 5.531, 9.445], [9.631, 3.591, 7.858], [2.742, 9.661, 1.724], [0.702, 4.322, 6.14], [7.303, 1.235, 8.856], [9.734, 8.155, 3.738], [1.95, 8.087, 4.344], [4.774, 7.317, 4.732], [0.392, 10.493, 4.008], [1.439, 8.796, 7.126], [4.449, 0.185, 8.319], [5.549, 7.093, 10.737], [3.269, 1.089, 3.137], [3.119, 2.026, 0.553], [5.09, 10.055, 10.935], [6.568, 2.047, 3.584], [7.408, 9.248, 9.269], [2.559, 6.171, 7.288], [8.845, 8.187, 1.313], [6.893, 3.258, 7.076], [10.607, 1.322, 6.383], [7.334, 3.858, 9.997], [0.469, 7.329, 1.556], [2.886, 5.505, 4.389]]}}, "structure_relaxed_by_dft": {"cubic_cell_side_angstrom": 10.963, "positions_angstrom": {"Al": [[7.549, 1.448, 2.059], [2.318, 2.619, 2.33], [10.203, 5.089, 5.187]], "Ge": [[3.773, 0.347, 6.681], [9.875, 6.975, 2.364], [6.572, 2.851, 8.76], [2.257, 4.207, 5.353], [3.908, 6.605, 0.157], [5.806, 8.39, 3.822]], "In": [[4.215, 0.17, 1.471], [4.966, 3.344, 0.599], [6.432, 7.271, 8.754], [3.722, 4.611, 8.185], [0.553, 2.698, 7.664], [7.219, 6.462, 0.901], [2.55, 10.071, 3.716], [8.281, 10.434, 7.688], [9.195, 4.675, 9.598], [6.772, 0.058, 10.423], [10.4, 3.776, 2.034], [7.593, 4.133, 3.385], [3.347, 7.805, 6.213], [1.404, 8.933, 0.305], [0.66, 10.319, 8.341], [0.142, 1.615, 4.371], [10.235, 1.128, 10.817], [4.001, 9.281, 9.309], [9.262, 8.623, 10.223], [2.923, 1.423, 9.436], [4.777, 5.603, 3.202], [4.619, 2.594, 4.316], [1.751, 6.398, 2.925], [8.716, 2.433, 6.357], [8.542, 7.636, 5.597], [1.407, 4.316, 10.581], [0.695, 6.88, 7.973], [6.589, 5.22, 6.336], [0.247, 8.76, 5.353], [6.626, 0.133, 4.585], [9.683, 9.975, 2.488]], "O": [[9.689, 10.592, 9.193], [7.629, 6.783, 7.18], [0.511, 1.925, 2.269], [6.165, 4.764, 1.676], [3.596, 4.95, 10.57], [3.63, 3.572, 6.231], [3.471, 9.908, 5.643], [0.204, 8.348, 9.494], [4.877, 2.82, 9.35], [5.535, 5.433, 8.104], [5.0, 1.118, 5.695], [1.868, 2.91, 4.193], [4.776, 8.219, 7.779], [9.568, 9.204, 6.588], [10.52, 6.668, 6.111], [7.806, 0.634, 6.14], [5.839, 4.449, 4.577], [8.23, 0.194, 3.195], [2.832, 7.654, 10.249], [8.392, 0.558, 0.663], [8.376, 5.509, 4.919], [2.227, 1.034, 7.19], [5.972, 1.46, 1.038], [3.574, 6.698, 1.873], [8.526, 2.91, 2.04], [1.512, 4.33, 1.69], [10.75, 10.191, 0.755], [10.8, 5.604, 3.525], [7.024, 8.976, 4.957], [8.252, 6.62, 10.003], [9.626, 3.334, 4.616], [8.93, 5.553, 1.852], [6.402, 7.168, 2.73], [0.689, 1.35, 9.308], [5.218, 9.961, 3.249], [2.168, 3.414, 8.842], [3.938, 3.576, 2.564], [10.399, 3.331, 10.877], [2.269, 10.319, 9.796], [0.171, 5.526, 9.442], [9.609, 3.6, 7.843], [2.737, 9.636, 1.725], [0.687, 4.306, 6.128], [7.301, 1.236, 8.831], [9.708, 8.144, 3.742], [1.951, 8.066, 4.331], [4.788, 7.281, 4.742], [0.392, 10.478, 4.007], [1.452, 8.775, 7.113], [4.451, 0.187, 8.31], [5.541, 7.094, 10.717], [3.26, 1.093, 3.131], [3.097, 2.031, 0.554], [5.071, 10.031, 10.91], [6.547, 2.047, 3.562], [7.382, 9.229, 9.239], [2.551, 6.143, 7.266], [8.823, 8.173, 1.316], [6.877, 3.265, 7.055], [10.582, 1.319, 6.376], [7.312, 3.849, 9.991], [0.469, 7.315, 1.543], [2.889, 5.502, 4.384]]}}, "run_times": ["r²SCAN response to a field in our DFT code, 4 runs (98 to 103 atoms): 25 to 33 s each on one H100."]}